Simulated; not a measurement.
{"formula": "Ti2MoPd", "space_group": "Fm-3m", "property": "orbital make-up of the electronic states", "method": {"name": "r²SCAN, with Löwdin's projections of the states", "program": "our DFT code", "known_error": "In our tests on 61 crystals, our DFT code and VASP agreed within 0.05 eV on a centre and 1 point on a share nine times in ten, but another choice of orbitals often changes a share by 10 to 60% of itself, and typically moves a centre by 0.1 eV, or by 0.3 for an early metal's d and 0.7 for a metal's p."}, "notes": ["Our DFT code projects the states on free atoms' orbitals, made orthogonal by Löwdin's method, and our own script averages over energy, so counts and shares are approximate.", "A shell's centre is the mean energy of the middle 80% of its filled states, over all its element's atoms, and its marks are the means around their 10% and 90% points. Its count includes its share of the bonds, so a formally empty shell has one too.", "Energies are from the Fermi level, and states are counted down to −12 eV, or −17 for Ti 3d and Mo 4d. A shell may have gaps between its marks, so its centre is a mean and needn't be a level. Weight in a distant band can pull a mark far out, and the centre too.", "Densities of states are of both spins, and are converged to about 5%, except beside narrow peaks and in dips. Those at the Fermi level are averaged over about 0.1 eV, so beside a steep edge they take in its tail.", "The rest of the states lies in shells that aren't named, such as most elements' outer s, or in no orbital, as between the atoms. Most metals' empty p shells aren't projected on, so their neighbours' counts and shares take in part of that weight."], "structure": {"cell": {"a": 6.265}, "sites": [["Ti", "8c", 0.25, 0.25, 0.25], ["Mo", "4a", 0, 0, 0], ["Pd", "4b", 0.5, 0.5, 0.5]], "relaxed_in": "r²SCAN", "starting_structure": "a calculated one from the Open Quantum Materials Database"}, "values": {"filled_shells": {"Ti 3d": {"electrons_per_atom": 2.8, "centre_eV": -1.96, "lower_mark_eV": -4.5, "upper_mark_eV": -0.6}, "Mo 4d": {"electrons_per_atom": 5.7, "centre_eV": -1.71, "lower_mark_eV": -4.2, "upper_mark_eV": -0.8}, "Pd 4d": {"electrons_per_atom": 9.1, "centre_eV": -4.31, "lower_mark_eV": -4.9, "upper_mark_eV": -2.7}}, "states_at_the_fermi_level_per_eV_per_atom": 0.43, "mean_states_per_eV_per_atom_in_ranges_from_the_fermi_level": {"−1.5 to 0 eV": 1.22, "−0.3 to 0 eV": 0.34, "0 to 0.3 eV": 0.53, "0 to 1.5 eV": 1.06}, "shares_at_the_fermi_level_percent": {"Ti 3d": 52, "Pd 4d": 16, "Mo 4d": 13, "the rest": 19}, "states_at_the_fermi_level_per_eV_per_atom_of_its_element": {"Ti 3d": 0.44, "Mo 4d": 0.21, "Pd 4d": 0.28}}, "ground_state": {"method": "r²SCAN", "program": "our DFT code", "energy_above_hull_meV_per_atom": 33, "magnetic_order": "none"}, "notes_on_the_results": {"notes": ["Within 1.5 eV of the Fermi level the density of states, per eV and atom and averaged over about 0.1 eV, is highest (2.38) at −1.30 eV. It stays above half of that from −1.58 to −0.83 eV, which reaches beyond those 1.5 eV. Within 1.5 eV of the Fermi level it is lowest (0.32) at −0.20 eV.", "The remaining notes are on the crystal's structure and ground state.", "The crystal lies 33 meV per atom above another structure of this formula, one from OQMD in space group P4/mmm."]}, "run_times": {"this_property": ["Our DFT code, r²SCAN single point with density of states (4 atoms, 10×10×10 k-mesh, 18×18×18 k-mesh for the density of states): 8 s on 4 vCPUs (AMD EPYC)."]}}